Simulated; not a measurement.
{"conductor": "Al3Sc (L12)", "boundary": "Σ13 (320)[001] symmetric tilt boundary", "disorientation_deg": 22.6, "series": ["The resistance of grain boundaries in Al3Sc (L12): symmetric tilt about [001]", "The resistance of the Σ13 (320)[001] symmetric tilt boundary in cubic conductors"], "method": "Landauer transmission at zero bias between two semi-infinite perfect crystals, from plane-wave PAW DFT in our DFT code, in r²SCAN, PBEsol and LAK (the meta-GGA of Lebeda, Aschebrock and Kümmel), all on one structure. The junction's potential comes from a slab of 332 atoms, with about 15 Å or more of each crystal, k-points that span 38 Å or more, a Gaussian smearing of 0.1 eV and no search for lower electronic states. The program then solved that slab again with Fermi–Dirac occupations at 300 K, on k-points that it chose for an error of 1% in the resistance (112 inequivalent ones in r²SCAN, where the table of runs counts the first run's). Each crystal's potential comes from a bulk run of its own. The plane waves fade out smoothly around 330 eV in r²SCAN, 300 eV in PBEsol and 570 eV in LAK. The conductance per area, G, is averaged over the electrons' energies at 300 K, with the atoms at rest, and is summed over 380 inequivalent k-points in r²SCAN, which the program refined. With G₁ and G₂ the perfect crystals' ballistic conductances, the specific resistance is 1/G − (1/G₁ + 1/G₂)/2, a formula that takes the arriving electrons' directions to be randomised. 1 fΩ m² is 10⁻¹⁵ Ω m².", "structure_found_by": "The clean boundary is flat, ordered and at 0 K. 4,587 trials on interatomic potentials, ranked by the learned potential PET-MAD, proposed its forms, at the crystal's own composition. r²SCAN relaxed the best in a periodic bicrystal, whose boundaries are about 12 Å apart, and this is the lowest that ended soundly, or the simplest that ties with it. It was then set between two perfect crystals at r²SCAN's lattice, which were held at the offset of that bicrystal's grains, and r²SCAN relaxed the 18 Å between them again, in a slab with about 7 Å or more of each.", "tests": "On 15 ordered grain boundaries in 11 conductors, 25 Å of each crystal in the slab changed the resistance by at most 0.5%. Relaxing a region about 10 Å thicker around each of those boundaries changed its resistance by at most 2%. As a second code, SIESTA with TBtrans repeated 200 of our smaller ordered boundaries in PBEsol, on the same structures and by the same formula. Of those, 95 had a guest, and 183 were drawn at random. It gave no result on 2 more. Our DFT code's whole resistance differed from SIESTA's by a median 1.3%, and by at most 20%.", "lab_check": "We found no usable measurement of the resistance of a boundary or fault in such a compound. On elemental metals' clean boundaries this method missed its lab check, as in earlier studies, since real polycrystals resisted up to several times as much.", "doubts": ["Some of these results are doubtful; see the notes after them."], "results": {"r²SCAN": {"specific_resistance_fOhm_m2": 2.37, "conductance_per_fOhm_m2": 0.2432, "perfect_crystal's_ballistic_conductance_per_fOhm_m2": 0.573, "percent_of_channels_reflected": 57.6, "program's_estimate_of_the_k_sum's_error_in_the_conductance_percent": 0.8}, "PBEsol": {"specific_resistance_fOhm_m2": 2.27, "conductance_per_fOhm_m2": 0.2493, "perfect_crystal's_ballistic_conductance_per_fOhm_m2": 0.576, "percent_of_channels_reflected": 56.7, "program's_estimate_of_the_k_sum's_error_in_the_conductance_percent": 0.8}, "LAK": {"specific_resistance_fOhm_m2": 2.43, "conductance_per_fOhm_m2": 0.2395, "perfect_crystal's_ballistic_conductance_per_fOhm_m2": 0.572, "percent_of_channels_reflected": 58.1, "program's_estimate_of_the_k_sum's_error_in_the_conductance_percent": 0.8}}, "range_across_methods_as_percent_of_their_mean": 6.5, "resistivity_that_one_such_boundary_across_a_line_every_10_nm_would_add_uOhm_cm": {"r²SCAN": 23.7, "PBEsol": 22.7, "LAK": 24.3}, "copper_calculated_likewise": {"boundary": "Σ5 (210)[001] symmetric tilt boundary", "specific_resistance_fOhm_m2": {"r²SCAN": 0.142, "PBEsol": 0.14, "LAK": 0.146}, "this_boundary's_over_that": {"r²SCAN": 17, "PBEsol": 16, "LAK": 17}}, "the_boundary": {"about": "In r²SCAN, for the clean boundary in the periodic bicrystal. A bond joins unlike atoms within 3.61 Å. An atom is disturbed if its neighbours lie, as a root mean square, over a tenth of the shortest bond from their places in either grain.", "lattice_constants_A": [4.087, 4.087, 4.087], "energy_J_m2": 0.953, "excess_volume_A3_per_A2": 0.49, "repeat's_area_A2": 120.4, "the_boundary's_plane_is": "no mirror or glide plane", "disturbed_atoms_per_nm2": 31.6, "net_bonds_missing_per_nm2": 6.6, "shortest_distances_A": {"bicrystal": {"Al–Al": 2.52, "Al–Sc": 2.75, "Sc–Sc": 3.3}, "bulk": {"Al–Al": 2.89, "Al–Sc": 2.89, "Sc–Sc": 4.09}}}, "its_electrons": {"method": "r²SCAN", "percent_reflected_at_0.15_eV_below_the_Fermi_level_at_it_and_0.15_eV_above": [57, 58, 59]}, "structure": {"repeat_in_the_plane_A": [[8.1732, 0.0, 0.0], [0.0, 14.7345, 0.0]], "lower_crystal": {"fills_the_heights_below_A": 3.41, "vectors_A": [[4.0866, 0.0, 0.0], [0.0, 14.7345, 0.0], [0.0, 5.6671, 1.1334]], "atoms_A": [["Sc", 7.151, 11.033, 5.96], ["Al", 9.194, 9.333, 7.094], ["Al", 9.194, 12.166, 7.66], ["Al", 7.151, 10.466, 8.794]]}, "atoms_between_A": [["Al", 1.021, 7.067, 3.698], ["Al", 5.108, 7.067, 3.7], ["Sc", 7.152, 14.439, 3.695], ["Sc", 3.064, 14.439, 3.694], ["Al", 7.151, 2.537, 4.276], ["Al", 3.065, 2.537, 4.276], ["Al", 1.021, 9.905, 4.268], ["Al", 5.108, 9.908, 4.267], ["Al", 1.021, 12.738, 4.837], ["Al", 5.108, 12.739, 4.834], ["Sc", 7.151, 5.369, 4.844], ["Sc", 3.065, 5.369, 4.844], ["Al", 7.15, 8.208, 5.391], ["Al", 3.066, 8.208, 5.39], ["Al", 1.021, 0.846, 5.408], ["Al", 5.108, 0.845, 5.406], ["Al", 1.021, 3.66, 5.997], ["Al", 5.108, 3.66, 5.997], ["Sc", 7.153, 11.037, 5.98], ["Sc", 3.063, 11.037, 5.98], ["Al", 3.069, 13.881, 6.519], ["Al", 1.021, 6.502, 6.526], ["Al", 5.108, 6.5, 6.526], ["Al", 7.147, 13.881, 6.519], ["Sc", 7.152, 1.966, 7.138], ["Sc", 3.064, 1.966, 7.139], ["Al", 5.108, 9.352, 7.126], ["Al", 1.021, 9.347, 7.129], ["Al", 5.108, 12.144, 7.673], ["Al", 1.021, 12.148, 7.675], ["Al", 7.151, 4.778, 7.697], ["Al", 3.065, 4.778, 7.697], ["Sc", 3.065, 7.641, 8.17], ["Sc", 7.151, 7.641, 8.17], ["Al", 1.021, 0.278, 8.23], ["Al", 5.108, 0.28, 8.235], ["Al", 3.053, 10.46, 8.876], ["Al", 7.163, 10.46, 8.876], ["Al", 5.108, 3.034, 8.948], ["Al", 1.021, 3.025, 8.96], ["Sc", 3.068, 13.277, 9.291], ["Sc", 7.148, 13.277, 9.291], ["Al", 5.108, 5.958, 9.368], ["Al", 1.021, 5.955, 9.371], ["Al", 5.108, 8.793, 9.972], ["Al", 1.021, 8.792, 9.985], ["Al", 7.155, 1.408, 10.147], ["Al", 3.061, 1.408, 10.147], ["Sc", 3.068, 4.263, 10.548], ["Sc", 7.148, 4.263, 10.549], ["Al", 5.108, 11.608, 10.591], ["Al", 1.022, 11.601, 10.676], ["Al", 3.064, 7.131, 10.886], ["Al", 7.152, 7.131, 10.886], ["Al", 1.021, 14.46, 10.93], ["Al", 5.108, 14.474, 10.938], ["Sc", 3.093, 9.858, 11.908], ["Sc", 7.123, 9.858, 11.908], ["Al", 3.095, 12.891, 12.14], ["Al", 7.122, 12.89, 12.14], ["Al", 1.022, 5.531, 12.217], ["Al", 5.108, 5.529, 12.219], ["Sc", 5.108, 2.472, 12.43], ["Sc", 1.022, 2.47, 12.433], ["Al", 7.146, 7.128, 13.405], ["Al", 3.071, 7.128, 13.405], ["Al", 1.022, 14.502, 13.458], ["Al", 5.108, 14.388, 13.466], ["Al", 5.108, 11.468, 13.469], ["Al", 7.154, 4.268, 13.667], ["Al", 3.063, 4.268, 13.666], ["Sc", 1.022, 11.648, 13.764], ["Al", 1.022, 8.819, 14.191], ["Al", 5.108, 8.816, 14.196], ["Al", 7.149, 1.432, 14.351], ["Al", 3.068, 1.432, 14.351], ["Al", 7.129, 13.32, 14.941], ["Al", 3.088, 13.32, 14.941], ["Sc", 1.022, 5.983, 15.056], ["Sc", 5.108, 5.947, 15.058], ["Al", 3.123, 10.453, 15.319], ["Al", 7.094, 10.453, 15.319], ["Al", 5.109, 3.122, 15.43], ["Al", 1.022, 3.137, 15.435], ["Al", 7.149, 7.69, 16.104], ["Al", 3.068, 7.69, 16.104], ["Sc", 5.109, 0.322, 16.157], ["Sc", 1.022, 0.325, 16.159], ["Al", 5.109, 12.157, 16.519], ["Al", 1.022, 12.185, 16.6], ["Al", 3.061, 4.816, 16.647], ["Al", 7.156, 4.816, 16.647], ["Al", 3.064, 2.018, 17.19], ["Al", 7.153, 2.018, 17.189], ["Sc", 1.022, 9.377, 17.183], ["Sc", 5.109, 9.353, 17.214], ["Al", 3.071, 13.901, 17.782], ["Al", 7.146, 13.901, 17.782], ["Al", 5.109, 6.544, 17.81], ["Al", 1.022, 6.552, 17.812], ["Al", 7.145, 11.063, 18.307], ["Al", 3.073, 11.063, 18.307], ["Sc", 5.109, 3.703, 18.332], ["Sc", 1.022, 3.701, 18.34], ["Al", 1.022, 0.874, 18.932], ["Al", 5.109, 0.871, 18.928], ["Al", 7.155, 8.249, 18.918], ["Al", 3.062, 8.249, 18.918], ["Al", 7.153, 5.405, 19.485], ["Al", 3.064, 5.405, 19.485], ["Sc", 1.022, 12.764, 19.448], ["Sc", 5.109, 12.766, 19.469], ["Al", 1.022, 9.94, 20.035], ["Al", 5.109, 9.94, 20.038], ["Al", 7.153, 2.573, 20.052], ["Al", 3.065, 2.573, 20.052], ["Al", 7.154, 14.465, 20.612], ["Al", 3.064, 14.465, 20.612], ["Sc", 1.022, 7.107, 20.635], ["Sc", 5.109, 7.11, 20.631], ["Al", 1.022, 4.269, 21.185], ["Al", 5.109, 4.27, 21.183], ["Al", 7.153, 11.631, 21.167], ["Al", 3.064, 11.631, 21.167]], "upper_crystal": {"fills_the_heights_above_A": 21.471, "vectors_A": [[-4.0866, 0.0, 0.0], [0.0, -14.7345, 0.0], [0.0, -5.6671, 1.1334]], "atoms_A": [["Sc", 1.022, 3.702, 18.354], ["Al", -1.021, 5.402, 19.488], ["Al", -1.021, 2.568, 20.054], ["Al", 1.022, 4.269, 21.188]]}}, "notes_on_the_results": {"doubts": ["Few or none of the search's random starts led straight to this form, so a lower one may well exist."]}, "run_times": ["r²SCAN relaxation between two leads, in our DFT code (220 atoms): 16 s on one H200.", "r²SCAN transmission in our DFT code (332 atoms): 605 s on one H200.", "PBEsol transmission in our DFT code (332 atoms): 565 s on one H200.", "LAK transmission in our DFT code (332 atoms): 5,145 s on one H200."]}